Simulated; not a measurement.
{"formula": "PbPo", "space_group": "Fm-3m", "property": "orbital make-up of the electronic states", "method": {"name": "r²SCAN+rVV10, with Löwdin's projections of the states", "program": "our DFT code", "known_error": "In our tests on 61 crystals, our DFT code and VASP agreed within 0.05 eV on a centre and 1 point on a share nine times in ten, but another choice of orbitals often changes a share by 10 to 60% of itself, and typically moves a centre by 0.1 eV, or by 0.3 for an early metal's d and 0.7 for a metal's p."}, "notes": ["Our DFT code projects the states on free atoms' orbitals, made orthogonal by Löwdin's method, and our own script averages over energy, so counts and shares are approximate.", "A shell's centre is the mean energy of the middle 80% of its filled states, over all its element's atoms, and its marks are the means around their 10% and 90% points. Its count includes its share of the bonds, so a formally empty shell has one too.", "Energies are from the valence-band top, and states are counted down to −17 eV. A shell may have gaps between its marks, so its centre is a mean and needn't be a level. Weight in a distant band can pull a mark far out, and the centre too.", "The shares of the highest filled and the lowest empty state are means over any states that are degenerate with them. Those within 0.3 eV can differ, since a flatter band nearby can outweigh that state.", "The rest of the states lies in shells that aren't named, such as most elements' outer s, or in no orbital, as between the atoms.", "These states are calculated without spin–orbit coupling, which would split Pb 6p and Po 6p, and could mix or swap the make-up of the band edges.", "The remaining notes are on the crystal's structure and ground state.", "Rough estimates, from structures that learned potentials relaxed, put some other structures of this formula higher, and DFT didn't calculate them.", "Nearly all the compounds of Po from which the hull is built are copies of like elements' compounds, so a missing competing phase is likelier than usual.", "Without spin–orbit coupling, the gap in r²SCAN+rVV10 of a compound of Pb, Bi or Po can be far wider than the real one, as it is in PbTe and Bi₂Te₃.", "With spin–orbit coupling a gap in r²SCAN+rVV10 is usually too narrow, so it needn't be nearer the real one than the gap without."], "structure": {"cell": {"a": 6.618}, "sites": [["Pb", "4a", 0, 0, 0], ["Po", "4b", 0.5, 0.5, 0.5]], "relaxed_in": "r²SCAN+rVV10", "starting_structure": "a measured one from the Crystallography Open Database"}, "values": {"filled_shells": {"Pb 6s": {"electrons_per_atom": 1.9, "centre_eV": -7.83, "lower_mark_eV": -9.1, "upper_mark_eV": -2.7}, "Pb 6p": {"electrons_per_atom": 1.9, "centre_eV": -2.74, "lower_mark_eV": -9.4, "upper_mark_eV": -1.0}, "Po 6p": {"electrons_per_atom": 4.3, "centre_eV": -1.9, "lower_mark_eV": -5.1, "upper_mark_eV": -0.5}}, "shares_within_0.3_eV_of_the_valence_band_top_percent": {"Po 6p": 75, "Pb 6s": 16, "Pb 6p": 7, "the rest": 2}, "shares_within_0.3_eV_of_the_conduction_band_bottom_percent": {"Pb 6p": 72, "Po 6p": 9, "Pb 6s": 1, "the rest": 18}, "shares_of_the_highest_filled_state_percent": {"Po 6p": 72, "Pb 6s": 26, "the rest": 2}, "shares_of_the_lowest_empty_state_percent": {"Pb 6p": 79, "the rest": 21}}, "ground_state": {"method": "r²SCAN+rVV10", "program": "our DFT code", "energy_above_hull_meV_per_atom": 0, "magnetic_order": "none"}, "run_times": {"this_property": ["Our DFT code, r²SCAN+rVV10 single point with density of states (2 atoms, 8×8×8 k-mesh, 15×15×15 k-mesh for the density of states): 7 s on 4 vCPUs (AMD EPYC)."]}}